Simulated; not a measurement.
{"formula": "Na2AgICl6", "space_group": "P1", "property": "electric field gradients and quadrupole couplings", "method": {"name": "r²SCAN+rVV10", "program": "dft", "known_error": "In our tests on 74 crystals, 83 quadrupole couplings of various elements lay typically 10% from the measured ones, and within 25% four times in five, though small ones can be far off."}, "notes": ["The gradients are for atoms at rest. Vzz is the tensor's principal value of largest size. A coupling is the size of eQVzz/h, for the isotope's tabulated quadrupole moment Q (Stone, IAEA, INDC(NDS)-0833, 2021). A site's number counts its element's sites in the structure's order.", "Spin–orbit coupling is left out, which can move the gradients at and beside I. In our tests it moved some heavy elements' by next to nothing, and Bi's in Bi₂Se₃ by over half.", "The remaining notes are on the crystal's structure and ground state.", "r²SCAN+rVV10 puts Cu's and Ag's filled d levels too high, so such a compound's gap is typically 1 to 2 eV too narrow, and can close."], "caution": "Some of these results are doubtful; see the notes after them.", "structure": {"cell": {"a": 6.89, "b": 6.647, "c": 7.404, "alpha": 84.75, "beta": 66.13, "gamma": 62.72}, "sites": [["Na", "1a", 0, 0, 0], ["Na", "1a", 0.0927, 0.4712, 0.4707], ["Ag", "1a", 0.4536, 0.7733, 0.42], ["I", "1a", 0.4459, 0.272, 0.9182], ["Cl", "1a", 0.0646, 0.8063, 0.6605], ["Cl", "1a", 0.2213, 0.0992, 0.2009], ["Cl", "1a", 0.3333, 0.127, 0.6869], ["Cl", "1a", 0.5497, 0.4091, 0.1684], ["Cl", "1a", 0.6641, 0.437, 0.6484], ["Cl", "1a", 0.8607, 0.7277, 0.2423]], "relaxed_in": "r²SCAN+rVV10", "starting_structure": "a calculated one from the Alexandria database"}, "values": {"sites": {"Na1": {"Vzz_1e21_V_per_m2": 1.02, "asymmetry": 0.22, "isotope": "23Na", "quadrupole_coupling_size_MHz": 2.57, "highest_NQR_line_MHz": 1.29}, "Na2": {"Vzz_1e21_V_per_m2": 0.68, "asymmetry": 0.81, "isotope": "23Na", "quadrupole_coupling_size_MHz": 1.71, "highest_NQR_line_MHz": 0.947}, "Ag": {"Vzz_1e21_V_per_m2": -12.7, "asymmetry": 0.61}, "I": {"Vzz_1e21_V_per_m2": -172, "asymmetry": 0.09, "isotope": "127I", "quadrupole_coupling_size_MHz": 2866, "highest_NQR_line_MHz": 858}, "Cl1": {"Vzz_1e21_V_per_m2": 8.83, "asymmetry": 0.55, "Vzz_axis": "towards a neighbouring Ag", "isotope": "35Cl", "quadrupole_coupling_size_MHz": 17.5, "highest_NQR_line_MHz": 9.15}, "Cl2": {"Vzz_1e21_V_per_m2": 19.2, "asymmetry": 0.28, "Vzz_axis": "towards a neighbouring I", "isotope": "35Cl", "quadrupole_coupling_size_MHz": 38.0, "highest_NQR_line_MHz": 19.3}, "Cl3": {"Vzz_1e21_V_per_m2": 24.2, "asymmetry": 0.11, "Vzz_axis": "towards a neighbouring I", "isotope": "35Cl", "quadrupole_coupling_size_MHz": 47.9, "highest_NQR_line_MHz": 24.0}, "Cl4": {"Vzz_1e21_V_per_m2": 22.1, "asymmetry": 0.15, "Vzz_axis": "towards a neighbouring I", "isotope": "35Cl", "quadrupole_coupling_size_MHz": 43.6, "highest_NQR_line_MHz": 21.9}, "Cl5": {"Vzz_1e21_V_per_m2": 25.9, "asymmetry": 0.18, "Vzz_axis": "towards a neighbouring I", "isotope": "35Cl", "quadrupole_coupling_size_MHz": 51.1, "highest_NQR_line_MHz": 25.7}, "Cl6": {"Vzz_1e21_V_per_m2": 9.75, "asymmetry": 0.51, "Vzz_axis": "towards a neighbouring Ag", "isotope": "35Cl", "quadrupole_coupling_size_MHz": 19.3, "highest_NQR_line_MHz": 10.0}}}, "ground_state": {"method": "r²SCAN+rVV10", "program": "dft", "energy_above_hull_meV_per_atom": 70, "magnetic_order": "none"}, "notes_on_the_results": {"notes": ["By Löwdin's projections, Cl3's p orbital along the axis of Vzz holds 1.53 electrons, and the two across it 1.95 each on average; Cl4's p orbital along the axis of Vzz holds 1.56 electrons, and the two across it 1.95 each on average; Cl5's p orbital along the axis of Vzz holds 1.50 electrons, and the two across it 1.95 each on average. These counts move charge from anions to cations, so they compare only between sites with like neighbours, and to about 0.03 electron. In our tests such counts followed large changes of a gradient, but not always those of about 10%.", "Where the asymmetry is near 1, Vzz's sign and axis say little.", "The remaining notes are on the crystal's structure and ground state.", "The crystal's relaxation moved far from the starting structure."]}, "run_times": {"this_property": ["r²SCAN+rVV10 single point with electric field gradients (10 atoms, 180 k-points): 31 s on 16 vCPUs (Intel Xeon).", "r²SCAN+rVV10 single point (10 atoms, 180 k-points): 31 s on 16 vCPUs (Intel Xeon).", "Together these used 17 vCPU-minutes."]}}